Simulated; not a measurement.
{"formula": "BaPtCuAl5", "space_group": "Imm2", "property": "orbital make-up of the electronic states", "method": {"name": "r²SCAN, with Löwdin's projections of the states", "program": "our DFT code", "known_error": "In our tests on 61 crystals, our DFT code and VASP agreed within 0.05 eV on a centre and 1 point on a share nine times in ten, but another choice of orbitals often changes a share by 10 to 60% of itself, and typically moves a centre by 0.1 eV, or by 0.3 for an early metal's d and 0.7 for a metal's p."}, "notes": ["Our DFT code projects the states on free atoms' orbitals, made orthogonal by Löwdin's method, and our own script averages over energy, so counts and shares are approximate.", "A shell's centre is the mean energy of the middle 80% of its filled states, over all its element's atoms, and its marks are the means around their 10% and 90% points. Its count includes its share of the bonds, so a formally empty shell has one too.", "Energies are from the Fermi level, and states are counted down to −12 eV, or −17 for Ba 5p and Al 3p. A shell may have gaps between its marks, so its centre is a mean and needn't be a level. Weight in a distant band can pull a mark far out, and the centre too.", "Densities of states are of both spins, and are converged to about 5%, except beside narrow peaks and in dips. Those at the Fermi level are averaged over about 0.1 eV, so beside a steep edge they take in its tail.", "The rest of the states lies in shells that aren't named, such as most elements' outer s, or in no orbital, as between the atoms. Most metals' empty p shells aren't projected on, so their neighbours' counts and shares take in part of that weight.", "The empty d shell of Ba is projected on for the shares, and not for the counts.", "The d shell of Ba is wide enough to take in part of the neighbours' states, so its weight at the Fermi level can be too high.", "These states are calculated without spin–orbit coupling, which would split Ba 5p and Pt 5d."], "values": {"filled_shells": {"Ba 5p": {"electrons_per_atom": 5.9, "centre_eV": -13.35, "lower_mark_eV": -13.5, "upper_mark_eV": -11.7}, "Pt 5d": {"electrons_per_atom": 9.1, "centre_eV": -4.52, "lower_mark_eV": -5.9, "upper_mark_eV": -2.5}, "Cu 3d": {"electrons_per_atom": 9.7, "centre_eV": -4.04, "lower_mark_eV": -4.7, "upper_mark_eV": -3.1}, "Al 3p": {"electrons_per_atom": 2.3, "centre_eV": -3.44, "lower_mark_eV": -7.8, "upper_mark_eV": -0.7}}, "states_at_the_fermi_level_per_eV_per_atom": 0.28, "mean_states_per_eV_per_atom_in_ranges_from_the_fermi_level": {"−1.5 to 0 eV": 0.39, "−0.3 to 0 eV": 0.27, "0 to 0.3 eV": 0.29, "0 to 1.5 eV": 0.27}, "shares_at_the_fermi_level_percent": {"Al 3p": 58, "Ba 5d": 14, "Pt 5d": 8, "Cu 3d": 3, "the rest": 17}, "states_at_the_fermi_level_per_eV_per_atom_of_its_element": {"Ba 5d": 0.31, "Pt 5d": 0.17, "Cu 3d": 0.068, "Al 3p": 0.25}}, "structure": {"cell": {"a": 4.165, "b": 7.263, "c": 10.213}, "sites": [["Ba", "2a", 0, 0, 0], ["Pt", "2b", 0, 0.5, 0.2253], ["Cu", "2b", 0, 0.5, 0.7613], ["Al", "2b", 0, 0.5, 0.99], ["Al", "4d", 0, 0.1865, 0.338], ["Al", "4d", 0, 0.1877, 0.659]], "relaxed_in": "r²SCAN", "starting_structure": "a calculated one from the Open Quantum Materials Database"}, "ground_state": {"method": "r²SCAN", "program": "our DFT code", "energy_above_hull_meV_per_atom": 2, "magnetic_order": "none"}, "notes_on_the_results": {"notes": ["Within 1.5 eV of the Fermi level the density of states, per eV and atom and averaged over about 0.1 eV, is highest (0.62) at −1.30 eV. It stays above half of that from −2.68 to −0.48 eV, which reaches beyond those 1.5 eV. Within 1.5 eV of the Fermi level it is lowest (0.20) at +1.25 eV."]}, "run_times": {"this_property": ["Our DFT code, r²SCAN single point with density of states, 2 runs (8 atoms, 10×10×10 k-mesh, 18×18×18 k-mesh for the density of states): 58 to 73 s each on 16 vCPUs (AMD EPYC).", "Of these, the runs added for the analysis of the shells (methods run: r²SCAN) used 19 vCPU-minutes.", "Of these, the runs added for the analysis of the Fermi level (methods run: r²SCAN) used 15 vCPU-minutes.", "A calculation may also rest on runs that weren't added for it."]}}